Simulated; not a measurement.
{"series": "Light atoms in amorphous Ru₇₀Ta₃₀", "what_changes": "the guest", "about": "These values are gathered from the members' own records, and the series may have further members that aren't given here. A pair of members is compared in the methods that have both. The methods disagree on it if two put it in opposite orders, each by more than any stated margin, and it's otherwise too close to tell if one is within that margin. Signs are counted likewise. A percentage is null where the mean size is within the margin. Agreement between methods doesn't show that they're right.", "quantities": [{"quantity": "the solution energy at a cell's lowest site, from the element's gas (or diamond, or α-boron), in eV"}, {"quantity": "the activation energy of permeation: the highest saddle on the lowest endless chain, from the element's gas (or diamond, or α-boron), in eV", "methods_and_checks": [{"for": ["H"], "about": "Plane-wave PAW DFT in VASP 6.6.1, as means over periodic cells of 100 to 120 atoms that learned potentials quenched. The learned potential PET-MAD-S 1.6 mapped the guest's sites and hops. r²SCAN chose among them, and relaxed the lowest site and the highest saddle. PBEsol and RPBE are single points on those structures, scaled to their own volumes of the host, and may themselves prefer others. No value includes vibrations, and the search can miss a lower site or chain. Between the cells of one glass, the activation energy of diffusion has a standard deviation of about 15%. The solution energy's is 0.06 eV for H in alloys and 0.2 eV in nitrides and carbides (of a typical 0.4 eV), 0.2 to 0.3 eV for N, O and F (about 10%), 0.3 to 0.4 eV for B, C and Cl (35 to 50%), and 0.2, 0.45 and 0.7 eV for He, S and Ar (about 20%). Br's is 0.7 eV, as large as its typical value. A smaller difference between two hosts may be chance. Its check against measurements missed. With zero-point terms, the main method's activation energies for H's hops in Pd–Si, Pd–Cu–Si and Fe–Ni–B were off by +32, +43 and −3%, or 26% on average, for a mark of 25% that was set beforehand. Four of those six measurements are of local hops, and against the two of long-range diffusion ours are about 50 and 80% too high. Near room temperature D was too low in all four glasses, by about 4 times (Fe–Ni–B), 30 (Pd–Si), several hundred or more (Ni–P) and 10⁵ (Ni–Zr, whose samples had less Zr and a few per cent of H). As effective barriers those are 34% too high on average, for the same mark, and their differences between the glasses were worse than a guess of none. In Pd–Si, r²SCAN's solution energy matched one that we derived from an isotherm, which is unsure by about 30%, while PBEsol's was 140% deeper and RPBE's about zero. The measured Fe–Ni glasses mostly had P or Mo too. A sample's H may fill its deepest sites, and against heavily loaded Ni–Zr and Ti–Ni our activation energies are about 70% higher."}, {"for": ["C", "N", "O", "F", "Cl"], "about": "Plane-wave PAW DFT in VASP 6.6.1, as means over periodic cells of 100 to 120 atoms that learned potentials quenched. The learned potential PET-MAD-S 1.6 mapped the guest's sites and hops. r²SCAN chose among them, and relaxed the lowest site and the highest saddle. PBEsol and RPBE are single points on those structures, scaled to their own volumes of the host, and may themselves prefer others. No value includes vibrations, and the search can miss a lower site or chain. Between the cells of one glass, the activation energy of diffusion has a standard deviation of about 15%. The solution energy's is 0.06 eV for H in alloys and 0.2 eV in nitrides and carbides (of a typical 0.4 eV), 0.2 to 0.3 eV for N, O and F (about 10%), 0.3 to 0.4 eV for B, C and Cl (35 to 50%), and 0.2, 0.45 and 0.7 eV for He, S and Ar (about 20%). Br's is 0.7 eV, as large as its typical value. A smaller difference between two hosts may be chance. This sort of case hasn't been checked against measurements. For H in metallic glasses, the same calculation mostly gave barriers that were too high, by 30 to 80%, and too low a D."}], "agreement": {"margin": 0.05, "all methods": {"on_each_pair's_order": {"agree": 12, "disagree": 2, "too_close_to_tell": 1}}}}, {"quantity": "the activation energy of diffusion: the highest saddle on the lowest endless chain, over the lowest site, in eV", "methods_and_checks": [{"for": ["H"], "about": "Plane-wave PAW DFT in VASP 6.6.1, as means over periodic cells of 100 to 120 atoms that learned potentials quenched. The learned potential PET-MAD-S 1.6 mapped the guest's sites and hops. r²SCAN chose among them, and relaxed the lowest site and the highest saddle. PBEsol and RPBE are single points on those structures, scaled to their own volumes of the host, and may themselves prefer others. No value includes vibrations, and the search can miss a lower site or chain. Between the cells of one glass, the activation energy of diffusion has a standard deviation of about 15%. The solution energy's is 0.06 eV for H in alloys and 0.2 eV in nitrides and carbides (of a typical 0.4 eV), 0.2 to 0.3 eV for N, O and F (about 10%), 0.3 to 0.4 eV for B, C and Cl (35 to 50%), and 0.2, 0.45 and 0.7 eV for He, S and Ar (about 20%). Br's is 0.7 eV, as large as its typical value. A smaller difference between two hosts may be chance. Its check against measurements missed. With zero-point terms, the main method's activation energies for H's hops in Pd–Si, Pd–Cu–Si and Fe–Ni–B were off by +32, +43 and −3%, or 26% on average, for a mark of 25% that was set beforehand. Four of those six measurements are of local hops, and against the two of long-range diffusion ours are about 50 and 80% too high. Near room temperature D was too low in all four glasses, by about 4 times (Fe–Ni–B), 30 (Pd–Si), several hundred or more (Ni–P) and 10⁵ (Ni–Zr, whose samples had less Zr and a few per cent of H). As effective barriers those are 34% too high on average, for the same mark, and their differences between the glasses were worse than a guess of none. In Pd–Si, r²SCAN's solution energy matched one that we derived from an isotherm, which is unsure by about 30%, while PBEsol's was 140% deeper and RPBE's about zero. The measured Fe–Ni glasses mostly had P or Mo too. A sample's H may fill its deepest sites, and against heavily loaded Ni–Zr and Ti–Ni our activation energies are about 70% higher."}, {"for": ["C", "N", "O", "F", "Cl"], "about": "Plane-wave PAW DFT in VASP 6.6.1, as means over periodic cells of 100 to 120 atoms that learned potentials quenched. The learned potential PET-MAD-S 1.6 mapped the guest's sites and hops. r²SCAN chose among them, and relaxed the lowest site and the highest saddle. PBEsol and RPBE are single points on those structures, scaled to their own volumes of the host, and may themselves prefer others. No value includes vibrations, and the search can miss a lower site or chain. Between the cells of one glass, the activation energy of diffusion has a standard deviation of about 15%. The solution energy's is 0.06 eV for H in alloys and 0.2 eV in nitrides and carbides (of a typical 0.4 eV), 0.2 to 0.3 eV for N, O and F (about 10%), 0.3 to 0.4 eV for B, C and Cl (35 to 50%), and 0.2, 0.45 and 0.7 eV for He, S and Ar (about 20%). Br's is 0.7 eV, as large as its typical value. A smaller difference between two hosts may be chance. This sort of case hasn't been checked against measurements. For H in metallic glasses, the same calculation mostly gave barriers that were too high, by 30 to 80%, and too low a D."}], "agreement": {"margin": 0.05, "all methods": {"on_each_pair's_order": {"agree": 12, "disagree": 0, "too_close_to_tell": 3}}}}]}